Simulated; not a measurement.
{"material": "amorphous Sb₃₆Ge₁₄Te₅₀", "nominal_atomic_percent": {"Ge": 14.0, "Sb": 36.0, "Te": 50.0}, "how_its_cells_were_made": "A learned potential (a NEP) cooled 6 melts of about 100 atoms (starting temperature 1200 K) at 0.7 to 2.1 K/ps, under 0.3 GPa, and another, PET-MAD, annealed them. VASP, in r²SCAN+rVV10 without spin, then relaxed each glass's atoms and volume at 0 K. The melts were cooled under a load, which was chosen to bring six trial glasses near their measured densities. So fast a quench leaves more disorder than a real glass has, and the composition may really crystallise or unmix.", "cells": 6, "density": {"method": "The volume that VASP's r²SCAN+rVV10 gave after the learned potential's quench.", "known_error": "It was about 4% under the measured density in 32 chalcogenide glasses and films.", "g_per_cm3": 5.79}, "thermal_conductivity": {"method": "Calculated by the harmonic theory of Allen and Feldman, in r²SCAN+rVV10 without spin, by our plane-wave PAW DFT code. That relaxed each cell's atoms again at its volume, to 0.003 eV/Å, and found its force constants by perturbation theory, at 300 eV and Γ. They were interpolated to 4×4×4 wavevectors, with the long-ranged forces of the Born charges. Those forces are left out in cells 1, 2 and 4, where the filled and empty levels at that k-point, which may be a defect's, lie within 0.5 eV, and the levels there are smeared by 0.05 eV. A mode's diffusivity sums its couplings to the others by the heat flux, and we gave that sum's delta function a Gaussian's standard deviation of 0.27 to 0.29 meV, which is four spacings of the lower half of the modes. The modes have Bose–Einstein statistics, and the structure is frozen at every temperature. Anharmonicity, the long free paths of sound waves, any electrons' heat and a film's interfaces are left out.", "known_error": "It usually reads low, and it failed its check on changes. For about 35 chalcogenide glasses and films at room temperature, it gave a median of about 0.75 of the measured value, and 0.6 to 1.15 for eight in ten. Most bulk selenides read about 0.7, as did Ge₂Sb₂Te₅, the best-measured film, while one laboratory's films and two Te-rich glasses mostly read high. It followed the changes among bulk Ge–Ga–Se glasses, but among like tellurides it did worse than assuming none. Other temperatures are unchecked, and many such glasses soften or crystallise below 600 K.", "numerical_tests": "In tests on about ten chalcogenide cells, another k-point moved the value at 300 K by up to 4%, and the recommended 500 eV by about 1% at most. Leaving out the Born charges' forces lowered it by 2 to 6%. VASP's force constants, with our own sum, gave 7% more in one cell. Twice the atoms moved GeSe₂'s by −1 ± 3%.", "at_300_k_w_per_m_k": 0.154, "its_standard_error_over_the_cells": 0.004, "by_cell_at_300_k_w_per_m_k": {"1": 0.153, "2": 0.144, "3": 0.145, "4": 0.151, "5": 0.158, "6": 0.173}, "thermal_diffusivity_at_300_k_mm2_per_s": 0.129, "by_temperature_w_per_m_k": {"100 K": 0.144, "150 K": 0.15, "200 K": 0.152, "250 K": 0.154, "300 K": 0.154, "400 K": 0.155, "500 K": 0.155, "600 K": 0.155}}, "minimum_thermal_conductivity": {"method": "Cahill and Pohl's formula, for comparison, with the speeds of sound from Voigt's averages of VASP's r²SCAN+rVV10 elastic constants. For those a learned potential proposed how the ions follow a strain.", "known_error": "It reads high. For about 35 chalcogenides, the value at 300 K was a median 1.3 times the measured one, and 1.1 to 2.1 for eight in ten. Such cells' Young's moduli average about 14% under the measured ones, so the speeds are probably a little low.", "longitudinal_and_transverse_speeds_km_per_s": [2.33, 1.25], "at_300_k_w_per_m_k": 0.25, "at_high_temperature_w_per_m_k": 0.26}, "thermodynamics": {"method": "Our harmonic sums over the same r²SCAN+rVV10 modes of our DFT code, at constant volume.", "known_error": "They weren't checked against measurements. They leave out anharmonicity, expansion, the glass transition and the configurational entropy.", "heat_capacity_j_per_g_k": {"100 K": 0.175, "150 K": 0.193, "200 K": 0.201, "250 K": 0.205, "300 K": 0.207, "400 K": 0.209, "500 K": 0.21, "600 K": 0.21}, "vibrational_entropy_at_300_k_j_per_k_and_mole_of_atoms": 48.9, "zero_point_energy_mev_per_atom": 18.2}, "vibrations": {"method": "Our sums over the same harmonic r²SCAN+rVV10 modes and Allen–Feldman diffusivities of our DFT code, with the cells pooled. A participation ratio is 1 where all atoms share a mode's energy equally.", "known_error": "They weren't checked against measurements. In four cells of various glasses, VASP's wavenumbers agreed within about 5 cm⁻¹ (root mean square). So small a cell describes the lowest band poorly, and overstates a localised mode's participation ratio.", "columns": ["per cent of the modes", "their mean diffusivity in mm²/s", "per cent of the conductivity at 300 K", "their mean participation ratio at Γ", "per cent of the infrared intensity at Γ, by the Born charges of cells 3, 5 and 6"], "by_wavenumber_per_cm": {"0 to 20": [3.3, 0.491, 12.7, 0.4, 1.0], "20 to 40": [12.1, 0.283, 27.1, 0.5, 5.3], "40 to 60": [16.2, 0.19, 24.4, 0.49, 7.6], "60 to 80": [15.2, 0.135, 16.1, 0.45, 12.7], "80 to 100": [9.5, 0.086, 6.4, 0.31, 14.2], "100 to 120": [6.6, 0.058, 3.0, 0.19, 18.4], "120 to 140": [9.0, 0.058, 4.1, 0.23, 17.8], "140 to 160": [13.2, 0.045, 4.5, 0.25, 11.8], "160 to 180": [8.4, 0.025, 1.6, 0.16, 5.3], "180 to 200": [2.5, 0.004, 0.1, 0.03, 2.4], "200 to 220": [2.9, 0.003, 0.1, 0.03, 2.6], "220 to 240": [1.0, 0.001, 0.0, 0.02, 0.8], "240 to 260": [0.2, 0.0, 0.0, 0.02, 0.1], "260 to 280": [0.1, 0.0, 0.0, 0.02, 0.0]}}, "dielectric_response": {"method": "Perturbation theory in r²SCAN+rVV10 by our DFT code, on one shifted k-point, with the ions' part from the harmonic modes at Γ. One soft mode can dominate that part in a cell, so these are medians over cells 3, 5 and 6.", "known_error": "These weren't checked against measurements, and defect levels in a quenched cell's gap can inflate them. In 99 chalcogenide cells the electronic constant was a median 6% above that of a method in VASP, and the static one 9%. In cells 3, 5 and 6, the program warned that the k-points may be too few for this response.", "electronic_dielectric_constant": 22.5, "static_dielectric_constant": 54.3, "mean_born_charges_e": {"Ge": 2.04, "Sb": 2.5, "Te": -2.33}}, "notes_on_the_results": {"remarks": ["4 of the 6 melts showed Bragg peaks at first, and ended amorphous only when cooled again, faster."]}, "run_times": ["r²SCAN+rVV10 relaxation, perturbation theory and Allen–Feldman sums in our DFT code, 3 runs (100 atoms): 2,799 to 3,329 s each on 16 vCPUs (AMD EPYC).", "r²SCAN+rVV10 relaxation, perturbation theory with a field and Allen–Feldman sums in our DFT code, 3 runs (100 atoms): 2,869 to 3,476 s each on 16 vCPUs (AMD EPYC)."]}